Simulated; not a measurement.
{"material": "amorphous Si₇₀Na₃₀ oxide", "nominal_atomic_percent": {"Na": 11.76, "O": 60.78, "Si": 27.45}, "how_its_cells_were_made": "The learned potential PET-MAD-S 1.6 cooled 6 melts of about 102 atoms (starting temperature 3600 to 4100 K) at 79 to 90 K/ps, with its pressure corrected to DFT's, to 45% of their starting temperature, and then to 300 K in a few ps. VASP, in r²SCAN+rVV10 without spin, then relaxed each glass's atoms and volume at 0 K. Springs kept the hot anions from pairing. So fast a quench leaves more disorder than a real glass has, and the composition may really crystallise or unmix.", "cell": "Number 5 of 6. One cell's values scatter about the glass's.", "atoms_in_the_cell": {"Na": 12, "O": 62, "Si": 28}, "structure": {"method": "A learned potential's quench, last relaxed in r²SCAN+rVV10 by our DFT code.", "cubic_cell_side_angstrom": 11.309, "positions_angstrom": {"Na": [[6.78, 5.27, 1.3], [10.82, 10.84, 10.96], [8.61, 8.76, 11.11], [2.38, 2.54, 4.79], [5.3, 7.26, 10.28], [10.09, 5.38, 1.13], [6.52, 3.26, 10.42], [4.79, 2.49, 7.29], [0.96, 5.59, 3.66], [4.1, 5.19, 3.65], [9.87, 9.61, 8.05], [2.8, 1.47, 9.82]], "O": [[7.45, 0.08, 5.31], [6.27, 1.39, 3.41], [1.25, 11.06, 9.65], [6.24, 0.32, 10.12], [7.68, 9.35, 7.14], [0.89, 6.43, 0.71], [5.98, 7.32, 7.74], [8.76, 10.54, 9.76], [4.06, 6.5, 6.16], [5.94, 4.8, 6.75], [4.45, 8.84, 1.75], [2.55, 4.98, 2.16], [10.19, 4.85, 3.3], [0.01, 1.71, 4.99], [0.97, 0.47, 7.13], [4.02, 0.44, 0.23], [2.71, 4.92, 10.7], [10.07, 10.97, 6.05], [6.67, 8.02, 0.53], [1.86, 6.44, 7.61], [1.74, 7.37, 5.3], [6.8, 2.62, 5.67], [2.32, 8.49, 3.2], [3.87, 1.91, 2.44], [8.14, 4.84, 5.15], [6.01, 1.93, 0.93], [3.24, 10.84, 7.85], [1.21, 9.18, 7.67], [5.69, 3.93, 2.78], [10.12, 3.58, 9.43], [2.98, 9.83, 5.41], [1.73, 1.55, 0.85], [2.09, 8.81, 0.61], [7.28, 0.5, 7.85], [4.24, 5.64, 8.66], [6.27, 10.61, 1.21], [2.68, 10.83, 2.25], [5.36, 10.35, 6.5], [6.78, 8.9, 3.04], [2.26, 4.76, 5.4], [8.6, 3.88, 0.28], [8.81, 2.01, 4.06], [10.4, 4.85, 7.21], [5.38, 5.1, 10.89], [3.8, 1.12, 5.79], [0.4, 9.48, 4.68], [10.74, 8.6, 0.16], [8.43, 6.79, 7.38], [1.3, 7.65, 9.79], [9.06, 9.08, 4.42], [10.16, 2.1, 7.27], [10.06, 6.58, 5.32], [10.21, 11.23, 3.41], [8.36, 6.75, 3.31], [0.63, 3.94, 0.64], [8.28, 1.85, 9.9], [10.49, 1.86, 0.05], [8.13, 3.73, 7.61], [4.29, 3.1, 9.42], [11.13, 2.24, 2.53], [10.78, 7.42, 7.82], [6.99, 7.67, 5.3]], "Si": [[1.04, 7.66, 8.23], [1.9, 8.86, 4.71], [7.34, 1.53, 4.58], [5.66, 0.47, 0.3], [2.45, 6.15, 6.11], [3.07, 0.88, 1.49], [1.66, 10.69, 8.19], [6.06, 9.03, 1.58], [7.29, 4.05, 6.25], [4.17, 4.6, 9.99], [9.23, 5.65, 4.21], [3.82, 10.94, 6.3], [9.95, 6.37, 6.92], [10.25, 10.13, 4.62], [9.34, 2.84, 10.67], [10.97, 1.0, 6.42], [2.9, 9.25, 1.92], [0.36, 2.42, 1.03], [5.47, 2.43, 2.43], [1.85, 5.08, 0.76], [5.04, 6.03, 7.35], [0.84, 7.92, 0.02], [9.72, 3.54, 7.88], [6.9, 10.75, 6.69], [7.27, 7.8, 6.88], [7.73, 0.39, 9.43], [10.32, 1.53, 3.7], [7.81, 8.13, 3.98]]}}, "density": {"method": "The volume that VASP's r²SCAN+rVV10 gave after the learned potential's quench.", "known_error": "It was 4% from the measured density (root mean square) in 45 oxide glasses and dense films.", "g_per_cm3": 2.36}, "thermal_conductivity": {"method": "Calculated by the harmonic theory of Allen and Feldman, in r²SCAN+rVV10 without spin, by our plane-wave PAW DFT code. That relaxed the cell's atoms again at its volume, to 0.003 eV/Å, and found its force constants by perturbation theory, at 500 eV and Γ. They were interpolated to 4×4×4 wavevectors, with the long-ranged forces of the Born charges. A mode's diffusivity sums its couplings to the others by the heat flux, and we gave that sum's delta function a Gaussian's standard deviation of 1.3 meV, which is four spacings of the lower half of the modes. The modes have Bose–Einstein statistics, and the structure is frozen at every temperature. Anharmonicity, the long free paths of sound waves, any electrons' heat and a film's interfaces are left out.", "known_error": "It usually reads low, and it failed its check on films. For about 55 bulk oxide glasses at room temperature, it gave a median 0.8 of the measured value, and 0.65 to 1.1 for eight in ten. About a quarter of those were measured as diffusivities, which we multiplied by our own heat capacities. For 19 oxide and nitride films the median was 0.8 too, but that range was 0.5 to 1.6, and it predicted the changes between one laboratory's films no better than assuming none. In–Zn and In–Ga–Zn oxides read 0.45 to 0.75, and no oxide of Hf or Zr could be checked. Other temperatures are nearly unchecked, and the cold values can be much lower still, as Si₃N₄'s was at 100 K.", "at_300_k_w_per_m_k": 0.958, "along_x_y_and_z_at_300_k_w_per_m_k": [1.14, 0.898, 0.837], "by_temperature_w_per_m_k": {"100 K": 0.507, "150 K": 0.688, "200 K": 0.809, "250 K": 0.895, "300 K": 0.958, "400 K": 1.04, "500 K": 1.1, "600 K": 1.13}}, "dielectric_response": {"method": "Perturbation theory in r²SCAN+rVV10 by our DFT code, on a shifted 2×2×2 mesh, with the ions' part from the harmonic modes at Γ. One soft mode can dominate that part in a cell.", "known_error": "These weren't themselves checked against measurements. In 356 oxide cells both constants were a median 2% above those of a method in VASP, whose static constant erred by about 25% against measured oxides. That one was 1.6 to 1.8 times too high for five of nine films with much La or Zr, and only 0.4 to 0.6 of the four highest measured constants, those of Nb₂O₅, SrTa₂O₆, LaLuO₃ and a bismuth borate.", "electronic_dielectric_constant": 2.23, "static_dielectric_constant": 5.59, "mean_born_charges_e": {"Na": 1.06, "O": -1.62, "Si": 3.14}}, "run_times": ["r²SCAN+rVV10 relaxation, perturbation theory with a field and Allen–Feldman sums in our DFT code (102 atoms): 407 s on 16 vCPUs (AMD EPYC)."]}